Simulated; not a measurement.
{"formula": "Cu4InGe", "space_group": "F-43m", "property": "relaxed structure and formation energy", "method": {"name": "r²SCAN", "program": "dft", "known_error": "On alloys and other crystals with few anions or none in our tests, it missed measured formation enthalpies by 0.05 eV per atom and volumes by 1.5% on average. Its competing phases and elements may have used any of our builds. Put on one zero, their energies agreed within 0.13 meV per atom in nine of ten, but about one magnetic run in fifty ended in another state."}, "notes": ["A learned potential took the relaxation's first steps, and DFT finished it. No distortion of lower symmetry was looked for, except any that an order of spins or orbitals brings, so the crystal may be unstable against one.", "The hull is built from a list of measured and predicted phases of these elements, in the same method. Most of those were relaxed by a learned potential and then loosely by DFT, which in a few left the potential's cell as it was.", "In our tests the cohesive energies of 22 transition metals missed by 0.4 eV per atom on average, and a compound carries its elements' errors in proportion.", "The states at the Fermi level are averaged over about 0.1 eV.", "The formation energy is relative to fcc Cu, tetragonal In and diamond Ge.", "Our list of phases has no other structure of this formula, so none was compared."], "values": {"formation_energy_eV_per_atom": 0.094, "energy_above_hull_meV_per_atom": 115, "cohesive_energy_eV_per_atom": 3.55, "band_gap_eV": 0.0, "states_at_fermi_level_per_eV_per_atom": 0.23, "unenhanced_sommerfeld_coefficient_mJ_per_K2_per_mol_of_atoms": 0.54, "density_g_per_cm3": 8.61, "volume_Å3_per_atom": 14.19, "magnetic_order": "none", "dimensions_of_bonding": 3, "is_polar": false, "nearest_neighbours_Å": {"Cu–Cu": 2.47, "Cu–Ge": 2.9, "Cu–In": 2.9}, "neighbours": {"Cu": "6 Cu at 2.47 Å, 3 Ge at 2.90 Å and 3 In at 2.90 Å [icosahedron]", "In": "12 Cu at 2.90 Å and 4 Ge at 3.02 Å", "Ge": "12 Cu at 2.90 Å and 4 In at 3.02 Å"}, "lowest_mixture_of_other_formulas": [{"formula": "Cu7In3", "space_group": "P-1", "share_of_atoms": 0.556, "formation_energy_eV_per_atom": -0.038, "structure_is_from": "the Materials Project"}, {"formula": "Cu", "share_of_atoms": 0.278}, {"formula": "Ge", "share_of_atoms": 0.167}], "energy_above_that_mixture_meV_per_atom": 115}, "structure": {"cell": {"a": 6.984}, "sites": [["Cu", "16e", 0.625, 0.625, 0.625], ["In", "4a", 0, 0, 0], ["Ge", "4c", 0.25, 0.25, 0.25]], "relaxed_in": "r²SCAN", "before_relaxation": {"source": "a calculated one from the Alexandria database", "space_group": "F-43m", "cell": {"a": 7.08}, "sites": [["Cu", "16e", 0.625, 0.625, 0.625], ["In", "4a", 0, 0, 0], ["Ge", "4c", 0.25, 0.25, 0.25]]}}, "notes_on_the_results": {"notes": ["No lower state came from starting with parallel or opposed spins."]}, "run_times": {"relaxation_and_ground_state": ["The learned potential PET-MAD, first guess at the structure, which DFT may not use (6 atoms): 13 s on 4 vCPUs (AMD EPYC).", "r²SCAN single point, 10 runs: from 6 s (6 atoms, 7×7×7 k-mesh, light settings) to 41 s (12 atoms, 216 k-points, spin-polarised, light settings) on 4 vCPUs (Intel Xeon), summing to 2.8 min.", "r²SCAN relaxation (6 atoms, 432 k-points, 4 steps): 11 s on 4 vCPUs (Intel Xeon).", "r²SCAN single point with band energies (6 atoms, 8×8×8 k-mesh, bands at 96 k-points): 25 s on 4 vCPUs (Intel Xeon).", "Together these used 14 vCPU-minutes."]}}